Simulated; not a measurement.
{"formula": "Hf3Rh2Si3", "space_group": "Cmcm", "property": "electric field gradients and quadrupole couplings", "method": {"name": "r²SCAN", "program": "dft", "known_error": "In our tests on 74 crystals, 83 quadrupole couplings of various elements lay typically 10% from the measured ones, and within 25% four times in five, though small ones can be far off."}, "notes": ["The gradients are for atoms at rest. Vzz is the tensor's principal value of largest size. A coupling is the size of eQVzz/h, for the isotope's tabulated quadrupole moment Q (Stone, IAEA, INDC(NDS)-0833, 2021). A site's number counts its element's sites in the structure's order.", "Spin–orbit coupling is left out, which can move the gradients at and beside Hf. In our tests it moved some heavy elements' by next to nothing, and Bi's in Bi₂Se₃ by over half."], "caution": "Some of these results are doubtful; see the notes after them.", "structure": {"cell": {"a": 3.89, "b": 10.271, "c": 12.905}, "sites": [["Hf", "4c", 0, 0.1386, 0.25], ["Hf", "8f", 0, 0.4295, 0.1188], ["Rh", "8f", 0, 0.2783, 0.583], ["Si", "4c", 0, 0.842, 0.25], ["Si", "8f", 0, 0.1022, 0.042]], "relaxed_in": "r²SCAN", "starting_structure": "a guess, made by putting other elements into another crystal's structure, and relaxing or resizing it with learned potentials"}, "values": {"sites": {"Hf1": {"Vzz_1e21_V_per_m2": -14.4, "asymmetry": 0.03, "Vzz_axis": "along c (towards a neighbouring Si)", "isotope": "177Hf", "quadrupole_coupling_size_MHz": 1173, "highest_NQR_line_MHz": 251}, "Hf2": {"Vzz_1e21_V_per_m2": 6.95, "asymmetry": 0.27, "Vzz_axis": "along a", "isotope": "177Hf", "quadrupole_coupling_size_MHz": 566, "highest_NQR_line_MHz": 120}, "Rh": {"Vzz_1e21_V_per_m2": -2.16, "asymmetry": 0.72}, "Si1": {"Vzz_1e21_V_per_m2": 2.0, "asymmetry": 0.68}, "Si2": {"Vzz_1e21_V_per_m2": 1.49, "asymmetry": 0.87}}}, "ground_state": {"method": "r²SCAN", "program": "dft", "energy_above_hull_meV_per_atom": 14, "magnetic_order": "none"}, "notes_on_the_results": {"notes": ["At Rh, Si1 and Si2, a coarser mesh of k-points may change the gradient by up to a quarter, or by 0.04 × 10²¹ V/m² where it is small.", "Where the asymmetry is near 1, Vzz's sign and axis say little."]}, "run_times": {"this_property": ["r²SCAN single point with electric field gradients, 2 runs (16 atoms): 26 s (450 k-points) and 47 s (768 k-points) on 16 vCPUs (Intel Xeon)."]}}